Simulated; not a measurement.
{"material": "amorphous SiO₂/largely crystalline HfO₂ with an oxide layer of 75% Zr and 25% Ce", "family": "dipole layers between amorphous silica and largely crystalline hafnia", "design": {"dopant": "Ce", "codopant": "Zr", "share": 75}, "added_cations_1e14_per_cm2": {"Ce": 1.81, "Zr": 5.44}, "method": "Learned potentials made this structure. NEP89 quenched the two films, and PET-MAD relaxed them, and then, with every mass set to 25 u, melted the middle of the stack at 5000 K, held it at 3200 K for 4.5 ps, cooled it to 1400 K in 9 ps and then to 100 K, and relaxed it. r²SCAN at 500 eV (PAW, Γ point, dipole correction) then relaxed it for up to 12 steps, towards 0.12 eV/Å. Atoms tagged 0 stayed where the potentials put them, and those tagged 2 moved as one body. The undoped stacks' and crystalline oxides' values were calculated beforehand in the DFT code, with the same PAW files. A threshold shift is the vacuum step of a blank, which is the same stack with a layer of HfO₂, less this stack's.", "check_against_measurements": "This method missed its check: for six elements, differences between mean shifts were 0.32 V off, where 0.25 was allowed and predicting no change gives 0.44. That supports a large change's direction, and not its size. The other quantities are unchecked. No measured shift was compared for Ce. No measured shift was compared for Zr.", "limits": "There is no silicon channel, gate metal or fixed charge, and the layer was put at the interface by hand. The potentials have no explicit long-range electrostatics. PET-MAD's energies favour large dipoles more than r²SCAN's do, so it probably exaggerates differences between layers. The slab's free faces can set its gap. The melt's height is fixed by an assumed volume for each oxide, which the added thickness mostly repeats.", "note": "This is one small glass. Its step scatters from glass to glass by 0.6 to 1.2 V, depending on the layer, so only the mean of many is a prediction. A state's shares are as the DFT code divides it among the atoms, and another division would give other shares.", "zero_of_the_shifts": "The blank only adds HfO₂ to HfO₂, which should shift nothing, yet its vacuum step lies 0.26 ± 0.05 V from that of the stack with no layer, for an unknown cause. So the zero of these shifts is unsure by about that much, and those from the blank were mostly more negative than the measured ones.", "threshold_shift_of_all_cells_V": {"mean": -0.289, "standard_error": 0.06, "cells": 124, "mean_from_the_stack_with_no_layer": -0.02}, "r2SCAN": {"vacuum_step_hafnia_less_silica_eV": -1.276, "slab_gap_eV": 1.594, "highest_filled_state_shares": {"O": 0.95, "Si": 0.0, "Hf": 0.04, "Zr": 0.0, "Ce": 0.0}, "lowest_empty_state_shares": {"O": 0.04, "Si": 0.0, "Hf": 0.0, "Zr": 0.0, "Ce": 0.96}, "threshold_shift_V": 0.36, "largest_force_left_eV_per_angstrom": 3.584, "dopants": {"Ce": {"effective_coordination_number": 5.01, "oxygen_bond_angstrom": 2.243, "share_of_its_oxygens_on_Si": 0.64, "share_of_its_oxygens_on_Hf": 0.36}, "Zr": {"effective_coordination_number": 5.26, "oxygen_bond_angstrom": 2.085, "share_of_its_oxygens_on_Si": 0.36, "share_of_its_oxygens_on_Hf": 0.57}}, "Si_O_Si_bridges": 41, "oxygens_on_one_Si": 15, "O_O_bonds": 0}, "structure_from_the_learned_potentials": {"cell_angstrom": [10.5, 10.5, 30.0], "elements": "O O O O O O O O O O Si O O Si O Si O Si Si Si O O Si O Si Si O O O O O O O O O Si Si Si Si O O O O Si Si Si Si O O O O O O Si O Si Si Si O Si Si O O O Si O O O O O O O O O Hf O O Hf O O O O Hf Hf O Hf Hf O O O O O O O Hf Hf Hf O O O Hf O O O O Hf O O O O O Hf Hf O O O O Hf O O O Hf Hf O O Hf Hf O O O Hf O Hf O O Hf Hf O Hf O Hf O O O O O O O O O Zr O O Zr O Zr Zr O Zr Ce O O O Zr O Ce O O", "tags": "111111010110011001101100110001111110100000001100101011010100010101000000212212122222111121121111122112211112221212222211212122112222211111212211111111111111111111111111", "positions_angstrom": [[0.441, 3.098, 18.278], [2.352, 7.845, 12.198], [9.555, 9.736, 11.222], [1.181, 0.57, 10.477], [9.592, 4.915, 11.44], [0.099, 4.705, 13.761], [4.453, 9.65, 7.161], [10.196, 7.711, 12.939], [8.537, 1.467, 6.712], [8.62, 7.232, 10.778], [2.818, 6.3, 12.115], [7.376, 3.233, 5.4], [0.946, 4.693, 7.401], [3.158, 1.534, 13.036], [5.893, 0.274, 11.102], [6.876, 3.673, 9.323], [5.668, 2.308, 6.924], [5.915, 0.302, 12.759], [1.567, 2.133, 10.731], [7.638, 4.477, 6.44], [7.391, 4.831, 10.306], [6.995, 2.124, 9.77], [7.037, 1.801, 6.185], [3.736, 7.984, 9.22], [0.4, 4.41, 12.202], [10.375, 10.271, 9.942], [4.227, 7.091, 6.813], [0.634, 2.072, 6.993], [2.06, 8.692, 7.295], [2.878, 7.111, 17.274], [2.866, 2.513, 14.287], [3.96, 6.056, 10.959], [7.756, 8.661, 12.68], [0.556, 2.847, 11.787], [6.24, 6.763, 13.589], [10.15, 5.696, 7.425], [6.673, 6.782, 15.182], [1.544, 3.213, 7.731], [5.978, 0.838, 9.572], [6.539, 0.26, 5.808], [0.088, 8.867, 9.127], [5.784, 6.479, 8.79], [7.687, 3.846, 7.939], [4.573, 2.698, 8.05], [6.25, 8.051, 12.596], [4.826, 7.042, 10.012], [0.469, 8.68, 7.545], [9.09, 5.178, 6.3], [5.818, 7.767, 11.07], [5.279, 3.87, 8.965], [5.379, 9.295, 13.187], [10.352, 9.984, 6.769], [2.991, 2.145, 11.525], [9.126, 8.303, 11.887], [9.738, 0.863, 8.9], [0.474, 4.537, 17.354], [5.798, 6.813, 7.183], [8.774, 5.697, 10.336], [4.536, 1.378, 9.006], [9.944, 0.983, 7.299], [3.575, 8.362, 7.631], [7.328, 5.332, 15.647], [6.461, 5.6, 6.354], [1.669, 5.248, 11.679], [6.073, 9.755, 7.024], [4.791, 1.354, 13.332], [9.519, 5.755, 8.918], [6.605, 8.215, 6.872], [3.15, 3.108, 7.39], [6.627, 10.364, 8.44], [1.504, 2.949, 9.318], [10.481, 7.232, 7.028], [4.556, 1.319, 22.783], [0.933, 0.437, 19.164], [1.054, 8.04, 24.173], [1.051, 9.294, 22.59], [5.287, 7.187, 15.969], [6.302, 5.455, 23.072], [6.026, 2.729, 19.955], [1.056, 6.568, 22.785], [6.302, 4.081, 24.543], [8.05, 9.296, 22.59], [9.803, 5.457, 23.073], [4.555, 2.788, 24.174], [4.923, 8.039, 18.739], [0.911, 3.754, 20.386], [1.325, 8.683, 16.939], [9.845, 7.97, 20.755], [8.053, 6.571, 22.782], [4.481, 4.46, 15.878], [2.796, 2.776, 20.122], [1.056, 4.043, 22.593], [6.288, 7.889, 20.856], [2.897, 8.018, 20.578], [2.813, 6.57, 19.269], [0.982, 9.311, 20.507], [2.839, 1.057, 18.949], [2.805, 1.641, 24.6], [2.803, 4.082, 24.551], [1.702, 4.77, 16.321], [8.004, 3.696, 20.373], [9.799, 1.642, 24.6], [2.805, 6.892, 24.6], [6.343, 5.151, 20.937], [8.048, 10.488, 18.846], [6.316, 6.574, 19.391], [3.324, 2.034, 17.292], [6.303, 9.332, 24.548], [8.054, 1.324, 22.774], [4.554, 6.57, 22.781], [2.828, 10.489, 20.907], [9.801, 0.206, 23.073], [4.503, 3.944, 20.494], [6.302, 6.89, 24.599], [9.803, 6.892, 24.599], [4.559, 9.295, 22.588], [4.55, 4.043, 22.592], [2.803, 0.206, 23.073], [2.821, 9.731, 17.867], [7.811, 5.028, 18.719], [1.052, 1.319, 22.79], [4.666, 9.262, 20.499], [4.555, 8.04, 24.172], [8.116, 2.529, 18.642], [2.804, 9.333, 24.541], [8.053, 2.79, 24.169], [6.424, 1.139, 18.351], [9.705, 5.204, 20.764], [8.053, 4.048, 22.587], [6.308, 1.639, 24.597], [8.052, 8.04, 24.174], [9.802, 4.084, 24.544], [6.306, 0.203, 23.072], [2.756, 5.216, 20.948], [0.948, 7.508, 15.269], [9.753, 6.628, 19.268], [8.079, 9.198, 20.508], [4.544, 5.396, 19.06], [1.053, 2.792, 24.177], [6.393, 10.402, 20.984], [2.804, 5.454, 23.077], [9.798, 9.333, 24.545], [8.023, 7.649, 18.979], [10.145, 6.122, 17.294], [8.695, 1.54, 16.458], [5.875, 10.296, 16.798], [9.705, 4.035, 16.309], [7.245, 0.669, 13.593], [10.239, 9.924, 17.021], [7.958, 7.788, 15.367], [1.516, 8.946, 13.656], [6.162, 2.508, 16.804], [9.76, 2.688, 20.608], [4.451, 8.924, 16.831], [1.15, 5.268, 18.943], [4.284, 2.565, 15.717], [7.838, 3.717, 16.916], [0.939, 7.931, 18.868], [3.201, 5.894, 15.61], [9.764, 6.165, 14.978], [10.298, 10.053, 14.222], [9.752, 10.398, 20.993], [2.374, 0.141, 13.115], [9.707, 1.125, 18.207], [2.85, 9.067, 15.424], [8.545, 10.237, 15.111], [4.736, 0.366, 19.161], [3.258, 5.955, 13.647]]}, "structure_after_r2SCAN": {"cell_angstrom": [10.5, 10.5, 30.0], "elements": "O O O O O O O O O O Si O O Si O Si O Si Si Si O O Si O Si Si O O O O O O O O O Si Si Si Si O O O O Si Si Si Si O O O O O O Si O Si Si Si O Si Si O O O Si O O O O O O O O O Hf O O Hf O O O O Hf Hf O Hf Hf O O O O O O O Hf Hf Hf O O O Hf O O O O Hf O O O O O Hf Hf O O O O Hf O O O Hf Hf O O Hf Hf O O O Hf O Hf O O Hf Hf O Hf O Hf O O O O O O O O O Zr O O Zr O Zr Zr O Zr Ce O O O Zr O Ce O O", "tags": "111111010110011001101100110001111110100000001100101011010100010101000000212212122222111121121111122112211112221212222211212122112222211111212211111111111111111111111111", "positions_angstrom": [[-0.272, 3.04, 17.914], [2.078, 7.79, 11.623], [9.369, 9.818, 11.138], [1.124, 0.54, 10.492], [9.556, 5.155, 11.541], [0.369, 4.721, 13.571], [4.453, 9.65, 7.161], [10.052, 7.812, 12.757], [8.537, 1.467, 6.712], [8.462, 7.302, 10.628], [2.671, 6.286, 11.754], [7.376, 3.233, 5.4], [0.946, 4.693, 7.401], [3.01, 1.372, 12.989], [5.86, 0.292, 11.106], [6.876, 3.673, 9.323], [5.668, 2.308, 6.924], [5.826, 0.338, 12.764], [1.452, 2.118, 10.699], [7.638, 4.477, 6.44], [7.416, 4.794, 10.333], [6.999, 2.123, 9.766], [7.037, 1.801, 6.185], [3.736, 7.984, 9.22], [0.397, 4.41, 12.026], [10.335, 10.264, 9.922], [4.227, 7.091, 6.813], [0.634, 2.072, 6.993], [2.06, 8.692, 7.295], [2.399, 7.16, 16.944], [2.537, 2.224, 14.244], [3.951, 5.966, 10.803], [7.632, 8.643, 12.631], [0.321, 2.854, 11.604], [6.012, 6.788, 13.531], [10.15, 5.696, 7.425], [6.496, 6.728, 15.109], [1.544, 3.213, 7.731], [5.978, 0.838, 9.572], [6.539, 0.26, 5.808], [0.088, 8.867, 9.127], [5.784, 6.479, 8.79], [7.687, 3.846, 7.939], [4.573, 2.698, 8.05], [6.101, 8.082, 12.576], [4.808, 7.028, 9.971], [0.469, 8.68, 7.545], [9.09, 5.178, 6.3], [5.708, 7.814, 11.048], [5.279, 3.87, 8.965], [5.282, 9.338, 13.186], [10.352, 9.984, 6.769], [2.807, 2.131, 11.58], [8.947, 8.368, 11.745], [9.738, 0.863, 8.9], [0.007, 4.341, 16.911], [5.798, 6.813, 7.183], [8.727, 5.753, 10.309], [4.536, 1.378, 9.006], [9.944, 0.983, 7.299], [3.575, 8.362, 7.631], [7.111, 5.22, 15.35], [6.461, 5.6, 6.354], [1.618, 5.128, 11.298], [6.073, 9.755, 7.024], [4.644, 1.357, 13.281], [9.519, 5.755, 8.918], [6.605, 8.215, 6.872], [3.15, 3.108, 7.39], [6.627, 10.364, 8.44], [1.504, 2.949, 9.318], [10.481, 7.232, 7.028], [3.944, 1.205, 22.326], [0.443, 0.336, 18.752], [0.442, 7.926, 23.716], [0.439, 9.18, 22.132], [5.278, 7.165, 16.077], [5.69, 5.342, 22.615], [5.362, 2.562, 19.561], [0.444, 6.455, 22.328], [5.69, 3.967, 24.086], [7.438, 9.182, 22.133], [9.191, 5.344, 22.616], [3.943, 2.675, 23.717], [4.293, 7.884, 18.414], [0.321, 3.648, 19.974], [0.756, 8.731, 16.394], [9.263, 7.834, 20.291], [7.441, 6.458, 22.325], [4.084, 4.698, 15.469], [2.158, 2.661, 19.665], [0.444, 3.929, 22.136], [5.725, 7.705, 20.407], [2.222, 7.915, 20.145], [2.188, 6.461, 18.832], [0.386, 9.141, 20.008], [2.348, 0.921, 18.544], [2.193, 1.527, 24.143], [2.191, 3.968, 24.094], [1.48, 4.513, 16.259], [7.394, 3.614, 19.959], [9.186, 1.529, 24.143], [2.193, 6.779, 24.143], [5.738, 5.02, 20.464], [7.261, 10.415, 18.478], [5.723, 6.431, 18.886], [3.568, 2.117, 17.31], [5.691, 9.219, 24.091], [7.442, 1.21, 22.317], [3.941, 6.457, 22.324], [2.292, 10.39, 20.429], [9.189, 0.092, 22.616], [3.884, 3.827, 20.032], [5.69, 6.776, 24.142], [9.191, 6.778, 24.142], [3.947, 9.182, 22.131], [3.938, 3.93, 22.134], [2.191, 0.093, 22.616], [2.221, 9.915, 17.057], [7.299, 4.926, 18.321], [0.44, 1.205, 22.332], [4.086, 9.08, 20.098], [3.943, 7.926, 23.715], [7.462, 2.427, 18.266], [2.192, 9.22, 24.084], [7.441, 2.676, 23.712], [5.722, 1.172, 17.883], [9.087, 5.061, 20.348], [7.441, 3.934, 22.13], [5.696, 1.526, 24.14], [7.44, 7.927, 23.717], [9.19, 3.97, 24.087], [5.694, 0.09, 22.615], [2.174, 5.09, 20.531], [0.708, 7.047, 15.018], [9.153, 6.486, 18.803], [7.432, 9.047, 20.027], [3.932, 5.267, 18.608], [0.441, 2.678, 23.72], [5.756, 10.237, 20.564], [2.192, 5.34, 22.62], [9.186, 9.22, 24.088], [7.429, 7.536, 18.51], [9.564, 5.786, 16.874], [8.483, 1.458, 16.215], [5.414, 10.255, 16.348], [9.466, 3.841, 15.616], [7.192, 0.654, 13.569], [9.421, 9.663, 16.992], [7.859, 7.66, 15.201], [1.536, 8.661, 13.34], [5.932, 2.488, 16.178], [9.15, 2.501, 20.15], [4.064, 8.864, 16.558], [0.548, 5.188, 18.623], [3.963, 2.831, 15.474], [7.656, 3.543, 16.496], [0.352, 7.833, 18.33], [2.563, 5.99, 15.281], [9.44, 5.97, 14.516], [10.576, 9.527, 14.827], [9.111, 10.305, 20.397], [2.321, -0.059, 12.937], [9.043, 0.963, 18.252], [2.836, 8.406, 14.895], [8.478, 10.116, 15.113], [4.167, 0.008, 18.631], [2.994, 6.183, 13.333]]}, "run_times": ["melt and quench of 2 cells with the learned potential PET-MAD, 64 runs (168 atoms): 2,177 to 7,781 s each on 4 vCPUs (AMD EPYC, Intel Xeon).", "r²SCAN relaxation, 128 runs (168 atoms): 385 to 3,536 s each on 16 vCPUs (AMD EPYC, Intel Xeon).", "HSE06 single point, 4 runs (168 atoms): 550 to 2,776 s each on 16 vCPUs (AMD EPYC, Intel Xeon)."]}